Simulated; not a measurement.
{"formula": "Na4P3", "space_group": "Cmcm", "property": "optical response and colour of a metal", "method": {"name": "r²SCAN", "program": "dft", "known_error": "In our tests on 21 metals, its reflectance near 633 nm missed the measured one by 4 percentage points in the median, but by 19 to 28 in copper, TiN and AuAl₂, and in an earlier test by 38 in VN."}, "notes": ["The spectrum is that of independent particles, without local fields or spin–orbit coupling. The free electrons' damping isn't calculated, but taken as 0.1 eV. The transitions between bands are smeared by 0.1 eV, and their lifetimes, which would smooth peaks and dips, are left out.", "A reflectance is a flat surface's at normal incidence, and the colour is that of its mirror reflection in daylight. They and ε are means over polarisations. The film is free-standing and has that mean ε, and the sunlight is AM1.5G. The sphere is far smaller than the wavelength, and a value for a range is a mean over photon energy. The dip is the lowest clear local minimum from 390 to 750 nm, and its place is only rough.", "The lowest plasmon is taken as the first energy at which ε₁ rises through zero with an ε₂ under 2, or under 5 if that zero is sharp. The strongest peak of energy loss can lie far higher."], "structure": {"cell": {"a": 4.401, "b": 10.048, "c": 13.753}, "sites": [["Na", "4a", 0, 0, 0], ["Na", "4c", 0, 0.0116, 0.25], ["Na", "8f", 0, 0.3002, 0.1074], ["P", "4c", 0, 0.7165, 0.25], ["P", "8f", 0, 0.3973, 0.6159]], "relaxed_in": "r²SCAN", "starting_structure": "a calculated one from the Open Quantum Materials Database"}, "values": {"unscreened_plasma_energy_of_free_electrons_eV": 1.98, "least_unscreened_plasma_energy_over_polarisations_eV": 0.4, "polarisation_of_plasmon_and_onset": "along a", "lowest_plasmon_eV": 1.52, "interband_onset_eV": 1.02, "width_of_clear_window_above_plasmon_eV": 1.62, "reflectance_percent": {"450 nm": 24, "550 nm": 17, "633 nm": 17, "650 nm": 18}, "permittivity_at_633_nm": {"ε1": 4.2, "ε2": 2.4}, "dip_in_reflectance": {"wavelength_nm": 600, "reflectance_percent": 15}, "interband_ε2": {"0.5 eV": 0.92, "0.75 eV": 0.36, "1 eV": 1.0, "1.25 eV": 1.0, "1.5 eV": 3.4, "2 eV": 2.1, "3 eV": 5.5, "5 eV": 5.0}, "colour_CIELAB": {"L*": 49, "a*": 3, "b*": -13, "C*": 13}, "sunlight_absorbed_by_an_opaque_piece_percent": 73, "daylight_through_a_10_nm_film_percent": 79, "width_of_hyperbolic_range_eV": 0.96, "absorption_of_a_small_sphere_in_water_um2_per_um3": {"400 to 700 nm": 5.2, "700 to 1350 nm": 11}, "mean_interband_ε2_from_800_to_2500_nm": 1.1}, "ground_state": {"method": "r²SCAN", "program": "dft", "energy_above_hull_meV_per_atom": 3, "magnetic_order": "none"}, "notes_on_the_results": {"notes": ["The free electrons' plasma energy is 1.98 eV (3.2 along a, 0.4 along b and 1.2 along c). The plasmon is given for light polarised along a, where the crystal conducts best. With the transitions between bands, the lowest plasmon lies at 1.52 eV, where that polarisation's ε₁ rises through zero and ε₂, with the free electrons' part, is 1.3. By axis, the lowest plasmons are: 1.52 eV along a, none under 8 eV (a zero at 6.57 eV is too damped) along b and none under 8 eV (a zero at 0.36 eV is too damped) along c.", "Up to 8 eV, the mean ε₂ of the transitions between bands has local peaks of 5.2 at 1.6 eV, 8.3 at 3.8 eV and 8.6 at 5.6 eV. For light polarised along a, the ε₂ of the transitions between bands first reaches 1 at 1.02 eV. It stays under 1 from the plasmon up to 3.14 eV, which is a clear window of 1.62 eV.", "At 633 nm, by axis, ε is 1.5 + 0.79i along a, 7.4 + 0.77i along b and 3.7 + 5.7i along c. Depending on the polarisation, it reflects 3% along a, 22% along b and 26% along c, a contrast of 23 points.", "Between 0.5 and 5 eV, a small sphere of it in water absorbs with its most prominent peak at 1.10 eV, where its cross-section for each volume is 21 μm² per μm³ and ε is −3.3 + 1.9i for the polarisation that absorbs most. By 5 eV that cross-section has risen further, to 33. The sphere's plasmon needs ε₁ near −3.5 and a small ε₂.", "From 0.3 eV, the lowest energy that is looked at, to 1.26 eV the crystal is hyperbolic: ε₁ is negative for one polarisation and positive for another, and in both larger in size than ε₂. The loss matters least at 0.68 eV, where ε is −16 + 3.3i along a, 5.3 + 0.28i along b and 8.3 + 0.68i along c. Its upper end is set by the negative ε₁, and just beyond it ε is −1.6 + 1.7i along a."]}, "run_times": {"this_property": ["r²SCAN single point with independent-particle optics (14 atoms, 240 k-points, 120-point k-mesh for the optics, 138 bands, k·p interpolation between the k-points): 28 s on 16 vCPUs (AMD EPYC)."]}}